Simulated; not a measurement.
{"formula": "Sr2FeHfO6", "space_group": "Fm-3m", "property": "Bader charges", "method": {"name": "r²SCAN+U (U = 2.5 eV on Fe), with Bader's analysis of the density", "program": "our DFT code", "known_error": "In our tests on over 100 crystals, our DFT code's and VASP's mean charges of an element differed by 0.01 e in the median, and by about 0.3 e at most, in perchlorates, where our DFT code's match a calculation with all the electrons."}, "notes": ["A Bader charge is not an oxidation state: in a salt it's usually smaller, and in an alloy it also counts how the atoms share the space.", "Our own script averages the atoms' charges, and gives any maximum of the density on a bond between two like atoms of a non-metal or metalloid to those atoms.", "Electrons between the atoms, as in an electride, count as an atom's unless the density has a maximum there.", "The values leave out spin–orbit coupling.", "The remaining notes are on the crystal's structure and ground state.", "r²SCAN+U can choose the wrong magnetic order, or give one to a crystal that really has none."], "caution": "The crystal's structure or ground state is in some doubt; see the notes after the results.", "structure": {"cell": {"a": 7.963}, "sites": [["Sr", "8c", 0.25, 0.25, 0.25], ["Fe", "4a", 0, 0, 0], ["Hf", "4b", 0.5, 0.5, 0.5], ["O", "24e", 0.2433, 0, 0]], "relaxed_in": "r²SCAN+U (U = 2.5 eV on Fe)", "starting_structure": "a calculated one from the Materials Project"}, "values": {"mean_charges_e": {"Sr": 1.64, "Fe": 2.0, "Hf": 2.62, "O": -1.32}, "mean_basin_volumes_Å3": {"Sr": 16.1, "Fe": 6.7, "Hf": 9.5, "O": 13.0}}, "ground_state": {"method": "r²SCAN+U", "program": "our DFT code", "energy_above_hull_meV_per_atom": 54, "magnetic_order": "antiferromagnetic"}, "notes_on_the_results": {"notes": ["The remaining notes are on the crystal's structure and ground state.", "Another structure of this formula, one from the Materials Project in space group C2/m, lies 8 meV per atom below the crystal.", "The Fe ions lie on a symmetry axis and, by a rough count from the net moment, may have their d level partly filled, and no run started from a Jahn–Teller distortion that alternates from ion to ion. So r²SCAN+U could have missed a gap that needs such a distortion, or an order of the orbitals or charges.", "The crystal comes out as a metal with its U, which suits insulators: a U favours moments, and an order of charges or orbitals that would open a gap can be missed."]}, "run_times": {"this_property": ["Our DFT code, r²SCAN+U single point with Bader charges (20 atoms, 512 k-points, spin-polarised): 47 s on 16 vCPUs (AMD EPYC)."]}}